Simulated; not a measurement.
{"molecule": "SiMeI3", "what": "The cross section and rate for the ionisation of triiodo(methyl)silane by electrons, with its polarisability, in the gas", "formula": "CH3I3Si", "ligands": {"Me": "methyl"}, "about": "Each species is calculated as one molecule in vacuum, in its lowest form found. Molecules are chosen to fill series, and some have never been made.", "series": ["The ions of MMeI3, in the gas", "The ions of SiI3X, in the gas", "The ions of SiMeX3, in the gas", "The ions of SiMe₄₋ₙIₙ, in the gas", "The ions of SiMeIₙ, in the gas"], "method": {"structure": "The lowest form found of the neutral, a singlet, from starts that the learned potential OrbMol-v2 proposed. It was relaxed in ωB97X-D3(BJ), in PySCF.", "cross_section": "The binary-encounter-Bethe (BEB) model of Kim and Rudd (Phys. Rev. A 50, 3954), a formula with no fitted constant, on the binding and kinetic energies of Hartree–Fock orbitals from PySCF 2.15.1. Those are in def2-TZVP. The level with the largest share (92%) of the orbital that ωB97X-D3(BJ)'s ion lacks is moved to ωB97M-V's vertical ionisation energy, as is any that lies above that, and the others keep Hartree–Fock's energies, which are often too deep. The rates depend strongly on those levels, so they're rougher than the peak. It's the total over all the ions that a collision gives, but leaves out excitation followed by autoionisation. Orbitals of like energies are listed together. Atoms beyond Ne have that basis uncontracted, and SBKJC core potentials, after Huo and Kim (Chem. Phys. Lett. 319, 576). Ionisation from those cores is left out.", "on_G₀W₀'s_levels": "The same sum, on ωB97X-D3(BJ)'s orbitals in that basis, with their binding energies from PySCF's G₀W₀ (density-fitted, by analytic continuation), and with no level moved. Each estimates a band of the photoelectron spectrum, without spin–orbit coupling, though beyond about 20 eV a real band often breaks up into satellites. Levels that DFT puts deeper than 40 eV only keep DFT's energies, and are marked so. A level's make-up is Löwdin's, in the free atoms' orbitals.", "dipole_and_polarisability": "ωB97M-V without its VV10 term, in PySCF, with all electrons in x2c-TZVPPall and diffuse functions. The polarisability is the electronic part alone, from the dipole in small static fields."}, "checks_against_measurements": ["On 13 measured peak cross sections of main-group molecules (etchants, CO2 and halides of Si, Ga, Ge and Sn), BEB on Hartree–Fock's levels is off by a mean of 1.54 Å² (20.6%), and it misses the limits that were set beforehand (20% in values, 50% in their differences, and 85% of those with the right sign). Its mean signed error is -9.8%, and its largest is 3.71 Å². Its differences between related molecules are 38% off, and 10 of the 11 that are clearly not zero have the right sign. On those 13, BEB on G₀W₀'s levels is off by 22.7%, and misses the limits too. On 7 more (alcohols, oxides of nitrogen and C2H2), which are too few to judge, the two are off by 12.5% and 20.6%, or 16.1% and 19.5% with a rough value for SiMe4.", "The rates, and the cross sections away from the peak, aren't checked.", "On 240 measured photoelectron bands up to 20 eV, of 50 small closed-shell molecules with no metal (matched in order), G₀W₀ is off by a mean of 0.24 eV (1.6%) and at most 1.0 eV, which passes the limit of 3% that was set beforehand. On 58 measured first bands of closed shells, many with heavy atoms, G₀W₀ is off by a mean of 0.15 eV (1.3%) and at most 0.5 eV, which passes the limit of 3% that was set beforehand. Radicals' aren't checked.", "On 16 measured polarisabilities (of hydrides, halides, three metallocenes and OsO4), ωB97M-V is off by a mean of 0.31 Å³ (3.6%), which passes the limit of 6% that was set beforehand, as do its trends. It had no case like this one, so this counts as unchecked."], "vertical_ionisation_energy_eV": {"ωB97M-V": 9.37, "PBE0-D3(BJ)": 8.94, "r²SCAN-D4": 8.77, "B2GP-PLYP-D3(BJ)": 9.11, "CCSD(T)": 9.29}, "Hartree–Fock_orbitals_[binding_eV,kinetic_eV,electrons]": [[9.9, 14.3, 2, "moved to the ionisation energy"], [10.2, 14.0, 4], [10.7, 15.9, 2], [10.9, 13.1, 4], [12.7, 14.2, 4], [13.5, 19.1, 2], [16.1, 24.5, 4], [17.6, 14.8, 2], [24.5, 10.4, 4], [25.4, 16.4, 2], [27.1, 23.8, 2], [305.8, 435.8, 2]], "BEB_cross_section_Å²": {"10 eV": 0.145, "12 eV": 1.87, "15 eV": 5.54, "20 eV": 10.9, "30 eV": 17.0, "50 eV": 20.7, "70 eV": 20.6, "100 eV": 18.9, "200 eV": 13.8, "500 eV": 7.62, "1000 eV": 4.5}, "its_peak": {"eV": 57, "Å²": 20.8}, "BEB_rate_coefficient_for_Maxwellian_electrons_m³_per_s": {"kT = 2 eV": {"value": 9.1e-16, "with_the_methods'_highest_and_lowest_ionisation_energies": [9.1e-16, 1e-15]}, "kT = 3 eV": {"value": 6.9e-15, "with_the_methods'_highest_and_lowest_ionisation_energies": [6.9e-15, 7.5e-15]}, "kT = 5 eV": {"value": 4e-14, "with_the_methods'_highest_and_lowest_ionisation_energies": [4e-14, 4.2e-14]}, "kT = 10 eV": {"value": 1.8e-13, "with_the_methods'_highest_and_lowest_ionisation_energies": [1.8e-13, 1.8e-13]}}, "on_G₀W₀'s_levels": {"G₀W₀_levels_[binding_eV,kinetic_eV,electrons,make-up]": [[9.5, 14.5, 2, "100% I 5p"], [9.8, 14.2, 4, "99% I 5p"], [10.2, 17.0, 2, "84% I 5p"], [10.4, 13.3, 4, "98% I 5p"], [12.1, 14.8, 4, "67% I 5p"], [12.6, 19.2, 2, "33% C 2p, 32% I 5p"], [15.1, 24.3, 4, "55% C 2p, 32% H 1s"], [16.2, 14.7, 2, "29% I 5p, 27% Si 3s"], [21.2, 10.6, 4, "85% I 5s"], [22.3, 24.8, 2, "35% I 5s, 31% C 2s"], [23.3, 16.1, 2, "39% I 5s, 22% Si 3s"], [279.9, 435.4, 2, "99% C 1s", "DFT's"]], "BEB_cross_section_Å²": {"10 eV": 0.189, "12 eV": 2.38, "15 eV": 6.52, "20 eV": 12.3, "30 eV": 19.1, "50 eV": 22.8, "70 eV": 22.5, "100 eV": 20.6, "200 eV": 14.9, "500 eV": 8.19, "1000 eV": 4.82}, "its_peak": {"eV": 56, "Å²": 22.9}, "BEB_rate_coefficient_for_Maxwellian_electrons_m³_per_s": {"kT = 2 eV": 1.1e-15, "kT = 3 eV": 8.2e-15, "kT = 5 eV": 4.6e-14, "kT = 10 eV": 2e-13}, "agreement": "Its first level, at 9.51 eV, is 1% below ωB97M-V's vertical ionisation energy without its spin–orbit shift. Its peak is 10% above that on Hartree–Fock's levels, and its rate at kT = 3 eV is 19% above theirs."}, "in_ωB97M-V": {"dipole_moment_D": 1.51, "mean_polarisability_Å³": 21.2}, "atoms_in_ωB97X-D3(BJ)_Å": "Si 0.000 0.000 0.000; C -1.158 -1.123 -0.909; H -0.912 -2.164 -0.687; H -1.068 -0.953 -1.984; H -2.186 -0.922 -0.598; I -0.188 -0.367 2.374; I -0.535 2.300 -0.479; I 2.271 -0.432 -0.681", "run_times": ["ωB97X-D3(BJ) relaxations of a neutral species, with its vibrations, and its single points in four functionals and with spin–orbit coupling, and its ions at that structure, its Hartree–Fock orbitals and its dipole in small fields, in PySCF (8 atoms): 822 s on 8 vCPUs (AMD EPYC).", "ωB97X-D3(BJ) single points of a neutral and its cation, with the neutral's Hartree–Fock orbitals and G0W0 levels, in PySCF (8 atoms): 107 s on 8 vCPUs (Intel Xeon)."]}